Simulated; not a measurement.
{"film": "amorphous In–Ga oxide (In:Ga = 1:5)", "defect": "one added H", "series": "Added H atoms in amorphous In–Ga oxide (In:Ga = 1:5), from site to site", "method": "Plane-wave PAW DFT in our DFT code, at the one k-point (¼, ¼, ¼) and at the film's own fixed lattice. r²SCAN found the structures, with the middle of a smooth cutoff at 330 eV in the searches and then at 540 eV. HSE06, DD-PBE0 and HISS are single points at those structures, at 510 eV. DD-PBE0 has 1/ε∞ = 0.298 of exact exchange, by the film's calculated ε∞, and HISS is a double range-separated hybrid. An even number of electrons was relaxed without spin, and then tested for a lower magnetic state in r²SCAN, but in the hybrids only at saddles with a narrow gap. \"HSE06, relaxed\" is no single point, but has each structure converged again in HSE06. At each charge DFT relaxed starting structures about the site, and for a full shell that stayed there a learned potential proposed more. The lowest form at the site was taken, which needn't be the lowest in the cell. Where hops were searched, it then settled, step by step, into any lower minimum that it reaches with its electrons kept, either over less than 0.2 eV or, if that minimum is no hop away, by a way no higher than its lowest hop. Values are for the settled form unless they say otherwise. H was searched throughout one sphere, of radius 3.5 Å about an O, so its forms lie at different places. At +1 it's a hydroxyl. At −1 it was searched as H⁻ on metal, and separately as a hydroxyl beside two electrons that metals trap within 4.2 Å of the H, and a level takes the lower of those in each method unless it says otherwise. That second search mostly began by drawing two metals together as the O between them made way. It had no learned potential, hops or settling, so how fast its form arises is unknown, and charge 0 wasn't started from it. A formation energy has the Fermi level at the conduction edge, counts O from ½O₂ and H from ½H₂ at rest, and has Kumagai and Oba's correction for a charge's images. A level (q/q′) is the Fermi level at which those charges tie. Levels are counted from the same method's conduction edge in the perfect cell, with its atoms at rest, so a negative one is in the gap and a positive one in the band. That edge is at Γ, from a 2×2×2 mesh. Electrons that spread over more than a quarter of the atoms are the band's, and give no value. Atoms' shares and charges, lengths and harmonic wavenumbers are r²SCAN's. A free energy adds the ideal gas and three modes for each atom that comes or goes, and no other change in the film's vibrations or edges. To see whether the glass itself had relaxed, each full shell's form was undone, with any missing O put back in the best of up to 25 holes. A form one hop away wasn't, and may include such a gain. It's the end of one of the lowest few hops, and others may end lower. In, Ga and Zn count as bonded to O within 2.65, 2.35 and 2.5 Å, and to H within 2.45, 2.2 and 2.25. A bond to O is broken or made if it passes that by 0.15 Å on both sides. Coordinates are in Å from the O, the vacant site, the H or the middle of two H.", "film's_making": "The film is modelled by 8 cubic, periodic and stoichiometric cells of 180 atoms, with no surface and no hydrogen of their own. A learned potential cooled each from a melt, at 10 K/ps from 1,900 to 700 K, at no pressure. r²SCAN relaxed the cells to zero pressure, though a cube keeps a shear stress of about 1 GPa, and aged them: it put a vacancy (neutral, and +2) or a proton at each O, or a hydride beside each metal atom, relaxed, undid that and relaxed again, and kept any form that was over 0.04 eV lower with no O–O or metal–metal bond. A wider search can still find lower ones. A sputtered or ALD film isn't made so, and its structure may differ.", "known_errors": "At 34 sites r²SCAN's search was repeated with twice the effort and another seed. Of their 60 forms, 49 kept their energy within 0.05 eV. Seven came out lower, by up to 0.4 eV (about 30% of r²SCAN's gap), and four higher, by up to 0.75. Forms in five compositions were relaxed again in cells eight times as large, in r²SCAN at the lower cutoff and with no new search. Some bare vacancies then gave their electrons to the band, and fell by 0.4 to 1.5 eV (30% of r²SCAN's gap or more), so the small cell can hold forms that a film wouldn't. They were all three neutral ones whose filled level lay within 0.3 eV of the conduction edge, three of 13 from there to 0.7, and seven of nine at +1 within 0.6, but none of 13 deeper forms. With electrons kept at the defect, 39 levels moved by 0.05 eV (root mean square; 4% of that gap), and 81 formation energies by 0.06, but 20 others, in which more than five atoms move over 0.5 Å, by 0.18 (15%). At the same structures, 16 r²SCAN levels differed in VASP by 0.04 eV, and 40 formation energies by 0.07 (root mean squares; 3 and 5% of the gap). From each method's conduction edge, 29 levels lay on average 0.57 eV higher in r²SCAN than in the RPA with G₀W₀'s edge, and 0.40 higher in HSE06 (19 and 14% of G₀W₀'s gap). DD-PBE0's and HISS's differed from the RPA's by 2 and 5% of it (root mean squares), though their gaps are 17% wider. Those tests were made before the hydroxyl was searched at −1. With about twice the starts its energy stayed within 0.05 eV at 17 of 24 sites, fell at six, by up to 0.3 eV (about 25% of r²SCAN's gap), and rose at one, by 0.4. A site then also starts from the whole cell's other minima, which lowered about one in eight, by a median of 0.3 eV and up to 1.2. Others may be missed by as much. In cells eight times as large, 20 forms with two electrons trapped beside one H were relaxed again too. Five of the nine whose filled level lay over r²SCAN's conduction edge or within 0.3 eV of it gave them to the band, but none of 11 deeper ones. With their electrons kept, their levels moved by 0.05 eV (root mean square; 3% of r²SCAN's gap). With the hydroxyl, 13 r²SCAN levels differed in VASP by 0.02 eV (2% of the gap), and 11 lay on average 0.57 eV over the RPA's, HSE06's 0.36 over, DD-PBE0's 0.04 under and HISS's 0.06 over (19, 12, 1 and 2% of G₀W₀'s gap). The correction for images puts its whole charge at the H, which by a model of two point charges lowers its level by about 0.02 eV.", "lab_check": "We found no measured thermodynamic level or formation energy of this defect in an amorphous film, so those and their trends with composition are unchecked. r²SCAN and HSE06 make H a shallow donor in crystalline ZnO, In₂O₃ and β-Ga₂O₃, as H or muonium is observed to be, while DD-PBE0 and HISS put its (+1/−1) level 0.3 eV under β-Ga₂O₃'s conduction edge. In dense amorphous InGaZnO₄ each method makes the lowest H⁺ stabler than the lowest H⁻ up to the conduction edge, in all eight cells, and in HSE06 no neutral atom was stable at any of 58 sites, as measured carriers and muons imply. A hydroxyl beside two trapped electrons, which was searched after that check, is stabler than the cell's lowest H⁺ at the edge in one of them in DD-PBE0 and HISS, and in none in r²SCAN or HSE06. With no bar set, H⁻'s filled level there (at the 50 or so sites where it stood out from the valence band) was on average 27% shallower in HSE06 than a measured state that grows with H but may be OH's, and 3 to 6% deeper in HISS and DD-PBE0. Five of hydrogen's harmonic wavenumbers in crystalline ZnO and In₂O₃ were 5.3% from measured ones in r²SCAN (root mean square, with the stretches' anharmonicity taken out), which just misses our bar of 5%. HSE06's gap of amorphous InGaZnO₄ is 21% under measured ones, and DD-PBE0's and HISS's are 8 to 9% over.", "cell": {"atoms": "In12 Ga60 O108", "side_Å": 12.97, "film's_density_g/cm³": 5.5}, "site": "cell 1, site 151, an O that was chosen at random, apart from its cell's others", "cell's_gap_eV": {"r²SCAN": 2.09, "HSE06": 3.2, "DD-PBE0": 4.38, "HISS": 4.18, "HSE06, relaxed": 3.23}, "calculated_static_permittivity_in_the_correction": 11.8, "charges": [{"charge": "+1", "starting_structures": "63, of which 24 went to another place or bonding", "hydrogen_is": "a hydroxyl", "hydrogen": [{"nearest_O_Å": 0.995, "next_O_Å": 1.69, "between_those_O_Å": 2.68, "nearest_O's_metals": "Ga at 1.96 Å (5 O), In at 2.15 Å (6 O)", "Bader_charge_e": 0.61}], "from_the_chosen_site_Å": 3.81, "film's_change": {"furthest_move": "O by 0.34 Å"}, "atoms_within_3.5_Å_xyz": "H 0.00 0.00 0.00; O -0.02 -0.92 0.38; O 0.20 1.56 -0.60; Ga -1.61 -0.83 1.52; Ga -0.21 2.20 1.12; In 0.78 -1.95 -1.32; O -0.58 0.83 2.33; O -2.54 0.19 0.12; O 2.46 0.60 0.88; Ga 2.03 -1.12 1.52; Ga -2.38 -0.26 -1.70; O -1.15 -1.51 -2.28; In 2.52 1.10 -1.14; O 1.70 -0.34 -2.44; O 2.41 -2.16 0.06; O 0.84 -1.45 2.87; Ga -0.05 2.74 -2.02", "H's_wavenumbers_cm⁻¹": [3120, 1283, 943], "formation_energy_eV": {"r²SCAN": -0.17, "HSE06": 0.04, "DD-PBE0": 0.52, "HISS": 0.4, "HSE06, relaxed": 0.07}, "of_which_the_images'_correction_in_r²SCAN_eV": 0.13, "to_add_for_a_free_energy_eV": {"for its H, against 0.05 bar of H₂": {"100 °C": 0.45, "250 °C": 0.58}}}, {"charge": "0", "searched_without": "any start from the hydroxyl beside trapped electrons, which with one electron may be a form too, and the lowest", "starting_structures": "2, of which 1 gave electrons to the conduction band", "hydrogen_is": "unbonded H", "hydrogen": [{"nearest_O_Å": 2.12, "Bader_charge_e": -0.03}], "from_the_chosen_site_Å": 2.87, "film's_change": {"furthest_move": "O by 0.60 Å", "move_over_0.5_Å": "1 O", "bonds_broken": "1 In–O and 1 Ga–O", "bonds_made": "1 Ga–O"}, "formation_energy_eV": {"r²SCAN": 2.04, "HSE06": 2.2, "DD-PBE0": 2.2, "HISS": 2.21, "HSE06, relaxed": 2.2}}, {"charge": "−1", "searched_as": "H⁻ on metal", "starting_structures": "45, of which 12 went to another place or bonding and 5 gave electrons to the conduction band", "hydrogen_is": "H on metal", "hydrogen": [{"nearest_O_Å": 2.511, "its_metals": "Ga at 1.61 Å (5 O)", "Bader_charge_e": -0.46}], "from_the_chosen_site_Å": 2.63, "film's_change": {"furthest_move": "O by 0.62 Å", "move_over_0.5_Å": "1 O", "bonds_broken": "1 In–O and 1 Ga–O", "bonds_made": "1 Ga–O"}, "atoms_within_3.5_Å_xyz": "H 0.00 0.00 0.00; Ga -0.95 -0.72 -1.08; O -2.48 0.33 -0.19; Ga -1.67 1.93 0.33; O -0.35 0.43 -2.66; O 0.29 -2.08 -1.76; O -1.54 -2.28 0.06; O 2.47 -1.28 0.28; O -0.52 2.66 -0.97; O -0.90 1.88 2.02; Ga -1.13 -2.24 1.84; Ga 0.54 2.06 -2.44; Ga 0.96 2.03 2.37; Ga 2.01 -2.33 -1.14; O 0.60 -2.32 2.44; Ga 3.36 0.29 0.59; O 0.59 0.38 3.36; O 2.96 1.62 -0.72; O 2.59 1.17 1.98", "H's_wavenumbers_cm⁻¹": [1723, 818, 693], "highest_filled_Kohn–Sham_level_with_over_8%_on_H,_where_near_or_over_the_valence_edge_eV": {"r²SCAN": -1.71, "HSE06": -2.62, "DD-PBE0": -3.75, "HISS": -3.46, "HSE06, relaxed": -2.62}, "formation_energy_eV": {"r²SCAN": 0.62, "HSE06": 0.45, "DD-PBE0": -0.06, "HISS": 0.04, "HSE06, relaxed": 0.42}, "of_which_the_images'_correction_in_r²SCAN_eV": 0.13, "to_add_for_a_free_energy_eV": {"for its H, against 0.05 bar of H₂": {"100 °C": 0.32, "250 °C": 0.44}}}, {"charge": "−1", "searched_as": "a hydroxyl beside two trapped electrons", "starting_structures": "90, of which 20 gave electrons to the conduction band, 15 went to another place or bonding and 5 trapped their charge elsewhere in the film", "hydrogen_is": "a hydroxyl", "hydrogen": [{"nearest_O_Å": 0.978, "next_O_Å": 1.73, "between_those_O_Å": 2.69, "nearest_O's_metals": "Ga at 1.94 Å (5 O), Ga at 2.16 Å (5 O)", "Bader_charge_e": 0.61}], "trapped_electrons": {"of_the_highest_filled_level": "In with 4 O has 22% (and gains 0.68 e), Ga with 3 O has 18% (and gains 0.50 e)", "closest_of_those_metals": "In–Ga at 2.58 Å, against 2.93 in the perfect film"}, "from_the_chosen_site_Å": 3.3, "film's_change": {"furthest_move": "O by 2.79 Å", "move_over_0.5_Å": "1 O", "bonds_broken": "1 In–O and 1 Ga–O", "bonds_made": "1 Ga–O"}, "atoms_within_3.5_Å_xyz": "H 0.00 0.00 0.00; O -0.96 0.15 0.06; O 1.59 -0.66 -0.15; Ga -2.04 -0.20 -1.52; Ga -1.75 -1.51 1.19; O -0.12 -1.78 2.03; Ga 1.29 -1.76 -1.66; Ga 2.66 0.80 0.16; Ga 1.55 -2.01 1.25; O -2.27 -1.87 -0.58; O 0.00 0.91 2.89; O 1.91 2.10 1.21; O -1.12 0.86 -2.89; O 2.25 2.03 -1.26; Ga 0.28 2.61 2.02; Ga -2.36 2.41 0.07; O 1.31 -3.11 -0.36; O -1.61 2.43 1.78; O -3.28 0.89 -0.55", "H's_wavenumbers_cm⁻¹": [3432, 999, 895], "trapped_electrons'_Kohn–Sham_level_eV": {"r²SCAN": -0.97, "HSE06": -1.66, "DD-PBE0": -2.7, "HISS": -2.25, "HSE06, relaxed": -1.69}, "formation_energy_eV": {"r²SCAN": 0.7, "HSE06": 0.48, "DD-PBE0": 0.03, "HISS": 0.28, "HSE06, relaxed": 0.45}, "of_which_the_images'_correction_in_r²SCAN_eV": 0.11, "to_add_for_a_free_energy_eV": {"for its H, against 0.05 bar of H₂": {"100 °C": 0.45}}, "relaxed_at_+1,_in_r²SCAN_at_the_lower_cutoff": {"over_the_form_given_at_+1_eV": 1.33, "film's_furthest_atom_from_its_first_place_Å": 2.68}}], "level_(+1/−1)_from_the_conduction_edge_eV": {"r²SCAN": 0.4, "HSE06": 0.21, "DD-PBE0": -0.29, "HISS": -0.18, "HSE06, relaxed": 0.18}, "that_level_with_each_form_at_−1_eV": {"searched as H⁻ on metal": {"r²SCAN": 0.4, "HSE06": 0.21, "DD-PBE0": -0.29, "HISS": -0.18, "HSE06, relaxed": 0.18}, "searched as a hydroxyl beside two trapped electrons": {"r²SCAN": 0.43, "HSE06": 0.22, "DD-PBE0": -0.24, "HISS": -0.06, "HSE06, relaxed": 0.19}}, "stable_charge_at_the_conduction_edge,_before_any_hop": {"r²SCAN": "+1", "HSE06": "+1", "DD-PBE0": "−1", "HISS": "−1", "HSE06, relaxed": "+1"}, "those_methods_agree_on_it": false, "notes": ["At charge +1, it settled outside the places or the bonding that were searched, and the values are for where it went.", "In the second form at −1, the film doesn't go back once the defect is undone, but in r²SCAN stays 2.71 eV over where it began."], "note_on_the_runs": "A run of rough relaxations has up to four, with the time of all and the steps of the longest.", "run_times": ["rough r²SCAN relaxations of a search, in our DFT code, 59 runs (180 to 181 atoms): 70 to 3,404 s each on 4 vCPUs (AMD EPYC, Intel Xeon).", "relaxations with a learned potential, and not DFT, 2 runs (181 atoms): 6 to 7 s each on one shared H100.", "r²SCAN relaxation and single point, in our DFT code, 6 runs (180 to 181 atoms): 177 to 937 s each on 8 vCPUs (AMD EPYC, Intel Xeon).", "single points in HSE06, DD-PBE0, HISS, with the search for lower states, in our DFT code, 4 runs (181 atoms): 44 to 84 s each on one H100.", "HSE06 relaxation and single point, in our DFT code, 4 runs (181 atoms): 23 to 41 s each on one H100.", "r²SCAN force constants by finite differences, in our DFT code, 3 runs (181 atoms): 280 to 1,287 s each on 8 vCPUs (AMD EPYC 9755, Intel Xeon).", "the molecule H₂ in each method, in our DFT code (2 atoms): 52 s on one H200.", "rough r²SCAN relaxations of a search, in our DFT code (180 atoms): 7 s on one H200.", "r²SCAN relaxation and single point, in our DFT code (180 atoms): 11 s on one H200.", "single points in HSE06, DD-PBE0, HISS, with the search for lower states, in our DFT code (180 atoms): 41 s on one H200.", "HSE06 relaxation and single point, in our DFT code (180 atoms): 24 s on one H200.", "single points in r²SCAN, HSE06, DD-PBE0, HISS, with the search for lower states, in our DFT code (180 atoms): 135 s on one H200.", "single points in HSE06, with the search for lower states, in our DFT code (180 atoms): 35 s on one H200."]}